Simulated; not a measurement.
{"formula": "Ca3IrGa3Ge2", "space_group": "P-62m", "property": "electric field gradients and quadrupole couplings", "method": {"name": "r²SCAN", "program": "dft", "known_error": "These runs use's own PAW data, which differ from the ground state's."}, "notes": ["The gradients are for atoms at rest. Vzz is the tensor's principal value of largest size. A coupling is the size of eQVzz/h, for the isotope's tabulated quadrupole moment Q (Stone, IAEA, INDC(NDS)-0833, 2021).", "Spin–orbit coupling is left out, which can move the gradients at and beside Ir. In our tests it moved some heavy elements' by next to nothing, and Bi's in Bi₂Se₃ by over half."], "caution": "Some of these results are doubtful; see the notes after them.", "values": {"sites": {"Ca": {"Vzz_1e21_V_per_m2": -0.78, "asymmetry": 0.02, "isotope": "43Ca", "quadrupole_coupling_size_MHz": 0.77, "highest_NQR_line_MHz": 0.165}, "Ir": {"Vzz_1e21_V_per_m2": -11.4, "asymmetry": 0.0, "Vzz_axis": "along c", "isotope": "191Ir", "quadrupole_coupling_size_MHz": 224, "highest_NQR_line_MHz": 112}, "Ga": {"Vzz_1e21_V_per_m2": -7.42, "asymmetry": 0.36, "isotope": "69Ga", "quadrupole_coupling_size_MHz": 30.7, "highest_NQR_line_MHz": 15.7}, "Ge": {"Vzz_1e21_V_per_m2": -16.9, "asymmetry": 0.0, "isotope": "73Ge", "quadrupole_coupling_size_MHz": 80.3, "highest_NQR_line_MHz": 13.4}}}, "structure": {"cell": {"a": 6.935, "c": 4.322}, "sites": [["Ca", "3f", 0.4213, 0, 0], ["Ir", "1a", 0, 0, 0], ["Ga", "3g", 0.7706, 0, 0.5], ["Ge", "2d", "1/3", "2/3", 0.5]], "relaxed_in": "r²SCAN", "starting_structure": "a calculated one from the Alexandria database"}, "ground_state": {"method": "r²SCAN", "program": "dft", "energy_above_hull_meV_per_atom": 48, "magnetic_order": "none"}, "notes_on_the_results": {"notes": ["By Löwdin's projections in the DFT code, Ir's d orbitals hold 8.16 electrons, and dxy + dx²−y² − (dxz + dyz)/2 − dz² is +0.18, with z along the axis of Vzz. These counts move charge from anions to cations, so they compare only between sites with like neighbours, and to about 0.03 electron. A positive imbalance makes Vzz more positive, but uneven p orbitals, which aren't counted, often outweigh it.", "The gradient at Ir is less sure than the known error says.", "At Ca, Ga and Ge, a coarser mesh of k-points may change the gradient by up to a quarter, or by 0.04 × 10²¹ V/m² where it is small."]}, "run_times": {"this_property": ["r²SCAN single point with electric field gradients (9 atoms, 2,736 k-points): 68 s on 4 vCPUs (Intel Xeon).", "r²SCAN single point with electric field gradients on a coarser k-mesh as a check (9 atoms, 1,215 k-points): 59 s on 4 vCPUs (Intel Xeon).", "r²SCAN single point (9 atoms, 588 k-points): 32 s on 4 vCPUs (AMD EPYC).", "Together these used 11 vCPU-minutes."]}}